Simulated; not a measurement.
{"material": "amorphous Ti₀.₈Y₀.₂O₁.₉ on monolayer WSe₂", "family": "amorphous insulators on monolayer channels", "design": {"channel": "WSe2", "host": "Ti", "guest": "Y", "share": 0.2, "nitrogen": 0}, "what": "one cell of amorphous Ti₀.₈Y₀.₂O₁.₉", "formula": "Ti32Y8O76", "method": "Quenched from the melt with the learned potential PET-MAD, which also gave the vibrations, and relaxed with its cell in r²SCAN (our DFT code). The gap with vibrations is from one snapshot, so its difference from the gap at rest is noisy. A gap is at Γ. It passes over one filled level for every 20 anions, and up to as many empty ones that are spread over fewer than ten atoms. The number of empty levels that are passed over is 0 in r²SCAN, 0 in HSE06, and in dielectric-dependent PBE0 0 at rest and 1 in the snapshot. So those four gaps may not all end on the same level. With no empty level passed over in each, and the same filled ones, the gaps would be 3.24, 4.45, 4.95 and 4.74 eV. Our DFT code is version 0.2.0, and VASP is version 6.6.1, in our patched build r10. PET-MAD gives forces in two ways, as the gradient of its energy and by a quicker direct prediction, which needn't agree with it. This cell was quenched with the gradient, and the glasses in the method's own check against measurements with the direct forces. The optical permittivity is from r²SCAN in VASP.", "check_against_measurements": {"summary": "This method failed its check, against 20 barriers for holes by photoemission on MoS₂ and WS₂ of one or more layers. A change of insulator was 1.31 eV off (root mean square), where 0.5 was allowed and predicting no change gives 1.28. The values were 1.0 eV off, and the worst, one each of TiO₂ and ZnO, 2.5 eV. Three changes of channel on silica were 0.95 eV off, against 0.57. Six conduction edges by internal photoemission were from 0.4 eV too low to 1.4 eV too high. These figures are from before hydrogen was tethered to the anions in the melt. The channel's gap, which the barrier for electrons subtracts, is unchecked, as are the density, the permittivity and the bonds.", "properties": {}}, "caveats": ["By our own rule, a cell is partly crystallised if its cations' strongest Bragg peak is over half a perfect crystal's. Glassy ones have 0.15 to 0.4 of it, and some lie between.", "The hybrid's gaps of these glasses can miss those of real films by about 2 eV either way. Silica's is 9.9 eV against a measured 8.9 (Afanas'ev and Stesmans, 2000)."], "quench_ps": 14.7, "partly_crystallised": false, "density_g_cm3": 3.792, "optical_permittivity_zz": 4.484, "gap_ev": {"r2scan": 3.242, "hse06": 4.446, "dielectric_dependent_pbe0": 4.952, "dielectric_dependent_pbe0_with_vibrations": 4.894}, "cations": {"Ti": {"anions_around": 5.406, "median_bond_angstrom": 1.917}, "Y": {"anions_around": 7.25, "median_bond_angstrom": 2.343}}, "largest_force_left_ev_angstrom": 0.035, "structure_from_learned_potential": {"lattice_angstrom": [[11.485, 0.0, 0.0], [0.0, 11.485, 0.0], [0.0, 0.0, 11.485]], "sites_fractional": [["O", 0.0385, 0.8028, 0.1672], ["O", 0.9153, 0.3982, 0.2227], ["O", 0.2026, 0.0337, 0.5161], ["O", 0.9025, 0.4063, 0.8509], ["Ti", 0.2582, 0.9025, 0.6082], ["Ti", 0.0815, 0.6693, 0.4894], ["Ti", 0.9356, 0.3693, 0.5802], ["Ti", 0.6521, 0.3656, 0.3725], ["O", 0.704, 0.0812, 0.6521], ["O", 0.9366, 0.9913, 0.5883], ["O", 0.9832, 0.5086, 0.4415], ["Ti", 0.453, 0.6853, 0.6927], ["O", 0.0053, 0.833, 0.8898], ["O", 0.5444, 0.8599, 0.6668], ["Ti", 0.1564, 0.5243, 0.9421], ["Y", 0.0276, 0.0889, 0.4414], ["Ti", 0.3156, 0.1771, 0.7438], ["O", 0.2114, 0.8809, 0.9825], ["O", 0.9354, 0.7382, 0.4295], ["Ti", 0.9071, 0.0865, 0.0069], ["O", 0.6927, 0.2746, 0.2386], ["Ti", 0.1487, 0.1249, 0.1721], ["O", 0.2105, 0.1179, 0.8736], ["Ti", 0.6558, 0.6259, 0.9031], ["O", 0.2355, 0.5617, 0.8155], ["O", 0.4914, 0.2508, 0.0332], ["Ti", 0.311, 0.0255, 0.3938], ["O", 0.7937, 0.403, 0.4279], ["O", 0.823, 0.1155, 0.4202], ["O", 0.5168, 0.6982, 0.538], ["O", 0.806, 0.6685, 0.807], ["O", 0.0239, 0.2846, 0.4639], ["O", 0.6072, 0.2362, 0.4656], ["Ti", 0.4305, 0.3036, 0.4696], ["O", 0.1989, 0.5701, 0.5423], ["O", 0.901, 0.2457, 0.0016], ["O", 0.4138, 0.9886, 0.2577], ["O", 0.1579, 0.9267, 0.7465], ["O", 0.841, 0.1158, 0.1621], ["Ti", 0.036, 0.3736, 0.3284], ["Ti", 0.9261, 0.8007, 0.2735], ["Ti", 0.7956, 0.02, 0.2826], ["O", 0.5407, 0.69, 0.83], ["Y", 0.8279, 0.7877, 0.5847], ["O", 0.1558, 0.6646, 0.3531], ["O", 0.3778, 0.1676, 0.388], ["O", 0.5982, 0.5898, 0.0494], ["O", 0.6703, 0.472, 0.8518], ["Ti", 0.6763, 0.0929, 0.4869], ["O", 0.5253, 0.0282, 0.5324], ["Ti", 0.5708, 0.1487, 0.9314], ["Ti", 0.8333, 0.5651, 0.3892], ["Y", 0.6797, 0.7008, 0.1808], ["O", 0.7063, 0.2072, 0.8823], ["O", 0.3075, 0.7808, 0.1994], ["O", 0.3082, 0.4006, 0.467], ["O", 0.9436, 0.9543, 0.3304], ["O", 0.5443, 0.4481, 0.4785], ["Ti", 0.8525, 0.8199, 0.8799], ["Ti", 0.5278, 0.0162, 0.6982], ["O", 0.2758, 0.1941, 0.1169], ["Y", 0.5341, 0.4274, 0.1222], ["O", 0.8076, 0.9614, 0.9771], ["Ti", 0.3089, 0.308, 0.9938], ["O", 0.3671, 0.8874, 0.47], ["O", 0.6467, 0.5302, 0.2923], ["O", 0.6101, 0.0604, 0.0749], ["O", 0.5841, 0.9745, 0.872], ["Y", 0.1315, 0.7273, 0.7635], ["O", 0.1855, 0.241, 0.685], ["O", 0.4224, 0.5407, 0.6766], ["O", 0.0272, 0.5906, 0.8772], ["Ti", 0.7637, 0.3581, 0.9034], ["Ti", 0.4463, 0.8392, 0.2298], ["O", 0.4911, 0.3383, 0.2888], ["O", 0.7829, 0.8668, 0.2168], ["Ti", 0.6434, 0.9213, 0.0046], ["O", 0.363, 0.0176, 0.6914], ["O", 0.4039, 0.5821, 0.3409], ["O", 0.8509, 0.6481, 0.2479], ["O", 0.9105, 0.2253, 0.6651], ["Ti", 0.5439, 0.5933, 0.4153], ["Ti", 0.8632, 0.0647, 0.698], ["Y", 0.0449, 0.2647, 0.8176], ["Ti", 0.2566, 0.5377, 0.3842], ["Ti", 0.1821, 0.7791, 0.1029], ["Ti", 0.8265, 0.2933, 0.15], ["O", 0.7278, 0.7642, 0.9882], ["O", 0.1848, 0.6338, 0.0527], ["O", 0.9657, 0.0787, 0.8433], ["O", 0.5422, 0.8343, 0.104], ["Ti", 0.9139, 0.5479, 0.7544], ["O", 0.8161, 0.899, 0.7504], ["O", 0.5524, 0.7672, 0.3317], ["Ti", 0.547, 0.8607, 0.4994], ["O", 0.0564, 0.2179, 0.2556], ["O", 0.1483, 0.3614, 0.9593], ["O", 0.1381, 0.8029, 0.5609], ["O", 0.3402, 0.3116, 0.8372], ["O", 0.6411, 0.0436, 0.3225], ["Ti", 0.1276, 0.983, 0.8888], ["O", 0.1689, 0.4396, 0.2889], ["O", 0.9824, 0.6647, 0.653], ["O", 0.8308, 0.4742, 0.6421], ["O", 0.3991, 0.2618, 0.6154], ["Y", 0.5109, 0.1558, 0.2253], ["O", 0.3549, 0.4404, 0.049], ["O", 0.0562, 0.0525, 0.0537], ["Y", 0.2699, 0.4292, 0.6635], ["O", 0.1825, 0.0265, 0.2922], ["O", 0.317, 0.771, 0.6957], ["O", 0.7323, 0.3885, 0.0579], ["O", 0.7343, 0.642, 0.4794], ["O", 0.7007, 0.8963, 0.4873], ["O", 0.4896, 0.1511, 0.797], ["O", 0.0448, 0.4247, 0.6799]]}, "structure_after_r2scan": {"lattice_angstrom": [[11.373, 0.109, -0.083], [0.109, 11.43, -0.022], [-0.083, -0.022, 11.655]], "sites_fractional": [["O", 0.0429, 0.8176, 0.1711], ["O", 0.9058, 0.4289, 0.2333], ["O", 0.2017, 0.0358, 0.522], ["O", 0.8883, 0.4063, 0.8494], ["Ti", 0.2589, 0.8984, 0.6091], ["Ti", 0.0811, 0.6738, 0.4812], ["Ti", 0.9132, 0.3605, 0.576], ["Ti", 0.6641, 0.3526, 0.3637], ["O", 0.6966, 0.0713, 0.6539], ["O", 0.9341, 0.982, 0.5931], ["O", 0.984, 0.5274, 0.4282], ["Ti", 0.4589, 0.6763, 0.6927], ["O", 0.0064, 0.8261, 0.8894], ["O", 0.5447, 0.8551, 0.6669], ["Ti", 0.1636, 0.5208, 0.9365], ["Y", 0.0192, 0.0908, 0.4574], ["Ti", 0.3093, 0.1684, 0.7498], ["O", 0.2149, 0.8741, 0.9804], ["O", 0.951, 0.7768, 0.4269], ["Ti", 0.9111, 0.0867, 0.9987], ["O", 0.7619, 0.2455, 0.2749], ["Ti", 0.1386, 0.1387, 0.1713], ["O", 0.2175, 0.1135, 0.8767], ["Ti", 0.6569, 0.6246, 0.9153], ["O", 0.2444, 0.5616, 0.8139], ["O", 0.4802, 0.2433, 0.0201], ["Ti", 0.3085, 0.0386, 0.4016], ["O", 0.7999, 0.4022, 0.438], ["O", 0.8153, 0.1036, 0.437], ["O", 0.522, 0.6904, 0.5397], ["O", 0.8036, 0.655, 0.8262], ["O", 0.0159, 0.2885, 0.4541], ["O", 0.609, 0.2362, 0.4649], ["Ti", 0.4424, 0.2967, 0.4879], ["O", 0.1935, 0.5676, 0.5453], ["O", 0.9135, 0.2485, 0.9945], ["O", 0.3934, 0.9894, 0.2621], ["O", 0.1607, 0.921, 0.7496], ["O", 0.8496, 0.1116, 0.1426], ["Ti", 0.0317, 0.3905, 0.331], ["Ti", 0.9263, 0.8248, 0.2739], ["Ti", 0.7902, 0.0491, 0.2771], ["O", 0.5424, 0.6831, 0.833], ["Y", 0.8333, 0.7974, 0.5747], ["O", 0.1667, 0.6704, 0.3573], ["O", 0.3829, 0.1782, 0.3868], ["O", 0.5969, 0.6024, 0.0625], ["O", 0.6492, 0.4588, 0.8969], ["Ti", 0.6655, 0.0799, 0.4821], ["O", 0.5131, 0.0272, 0.5354], ["Ti", 0.5733, 0.143, 0.928], ["Ti", 0.8276, 0.562, 0.3742], ["Y", 0.68, 0.714, 0.1894], ["O", 0.7122, 0.2003, 0.8823], ["O", 0.3087, 0.7696, 0.1896], ["O", 0.3213, 0.4022, 0.4761], ["O", 0.9448, 0.9849, 0.3164], ["O", 0.5508, 0.4395, 0.4684], ["Ti", 0.8516, 0.8133, 0.8809], ["Ti", 0.5291, 0.0125, 0.6983], ["O", 0.2741, 0.1961, 0.1212], ["Y", 0.5392, 0.428, 0.086], ["O", 0.8105, 0.9593, 0.9709], ["Ti", 0.305, 0.3019, 0.9857], ["O", 0.3615, 0.8871, 0.4705], ["O", 0.6639, 0.5316, 0.2988], ["O", 0.6124, 0.0664, 0.0759], ["O", 0.5854, 0.9711, 0.8779], ["Y", 0.1311, 0.7209, 0.7558], ["O", 0.1813, 0.2392, 0.6874], ["O", 0.4296, 0.5312, 0.6753], ["O", 0.0327, 0.5792, 0.8623], ["Ti", 0.7658, 0.3479, 0.9213], ["Ti", 0.4391, 0.8408, 0.2306], ["O", 0.541, 0.3297, 0.249], ["O", 0.7771, 0.8892, 0.2192], ["Ti", 0.6482, 0.9228, 0.0109], ["O", 0.3605, 0.0124, 0.6948], ["O", 0.4084, 0.5784, 0.3461], ["O", 0.8543, 0.6707, 0.2528], ["O", 0.9029, 0.2175, 0.6561], ["Ti", 0.552, 0.5873, 0.4152], ["Ti", 0.8566, 0.0553, 0.7009], ["Y", 0.0338, 0.267, 0.8124], ["Ti", 0.2624, 0.5356, 0.3933], ["Ti", 0.1776, 0.7752, 0.0985], ["Ti", 0.8596, 0.2905, 0.161], ["O", 0.7279, 0.7659, 0.9961], ["O", 0.1674, 0.6288, 0.0518], ["O", 0.9673, 0.0754, 0.8362], ["O", 0.54, 0.8458, 0.1116], ["Ti", 0.9116, 0.5433, 0.7463], ["O", 0.8145, 0.8897, 0.7496], ["O", 0.5453, 0.7686, 0.3335], ["Ti", 0.5357, 0.8543, 0.5017], ["O", 0.0335, 0.2492, 0.2198], ["O", 0.1446, 0.3578, 0.9475], ["O", 0.138, 0.8015, 0.5671], ["O", 0.3395, 0.3088, 0.8337], ["O", 0.6304, 0.0553, 0.3199], ["Ti", 0.1314, 0.9769, 0.8891], ["O", 0.1752, 0.4397, 0.2984], ["O", 0.9701, 0.6666, 0.6507], ["O", 0.8148, 0.4682, 0.6458], ["O", 0.402, 0.2555, 0.6236], ["Y", 0.4861, 0.1524, 0.2067], ["O", 0.3462, 0.4394, 0.0345], ["O", 0.0637, 0.0539, 0.0495], ["Y", 0.2709, 0.4256, 0.6655], ["O", 0.1725, 0.0656, 0.3072], ["O", 0.3217, 0.7638, 0.6918], ["O", 0.7356, 0.362, 0.0787], ["O", 0.7468, 0.6478, 0.4731], ["O", 0.6877, 0.8971, 0.4836], ["O", 0.4894, 0.1457, 0.7963], ["O", 0.0286, 0.4203, 0.6732]]}, "run_times": ["r²SCAN and HSE06 on the channel in our DFT code, 2 runs (3 to 12 atoms): 24 to 45 s each on 16 vCPUs (AMD EPYC, Intel Xeon).", "melt and quench of the film with PET-MAD, 16 runs (128 atoms): 1,199 to 2,497 s each on 4 vCPUs (AMD EPYC, Intel Xeon).", "relaxation of the sheet on the film with PET-MAD and D3, 16 runs (164 atoms): 363 to 885 s each on 4 vCPUs (AMD EPYC, Intel Xeon).", "r²SCAN+rVV10 relaxation of the stack in our DFT code, 16 runs (164 atoms): 93 to 292 s each on 16 vCPUs (AMD EPYC, Intel Xeon).", "melt, quench and vibrations of the glass with PET-MAD, on its energy's gradient, 6 runs (116 atoms): 3,520 to 4,761 s each on 4 vCPUs (AMD EPYC).", "r²SCAN relaxation of the glass in our DFT code, 6 runs (116 atoms): 169 to 1,050 s each on 16 vCPUs (AMD EPYC, Intel Xeon).", "levels of the glass in our DFT code, once with HSE06 and twice with dielectric-dependent PBE0, 6 runs (116 atoms): 367 to 795 s each on 16 vCPUs (AMD EPYC, Intel Xeon)."]}